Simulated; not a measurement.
{"material": "amorphous La₀.₆Lu₀.₄O₁.₅ on monolayer MoS₂", "family": "amorphous insulators on monolayer channels", "design": {"channel": "MoS2", "host": "La", "guest": "Lu", "share": 0.4, "nitrogen": 0}, "what": "one cell of amorphous La₀.₆Lu₀.₄O₁.₅", "formula": "La23Lu15O57", "method": "Quenched from the melt with the learned potential PET-MAD, which also gave the vibrations, and relaxed with its cell in r²SCAN (our DFT code). The gap with vibrations is from one snapshot, so its difference from the gap at rest is noisy. A gap is at Γ. It passes over one filled level for every 20 anions, and up to as many empty ones that are spread over fewer than ten atoms. The optical permittivity is from r²SCAN in VASP.", "check_against_measurements": {"summary": "This method failed its check, against 20 barriers for holes by photoemission on MoS₂ and WS₂ of one or more layers. A change of insulator was 1.31 eV off (root mean square), where 0.5 was allowed and predicting no change gives 1.28. The values were 1.0 eV off, and the worst, one each of TiO₂ and ZnO, 2.5 eV. Three changes of channel on silica were 0.95 eV off, against 0.57. Six conduction edges by internal photoemission were from 0.4 eV too low to 1.4 eV too high. These figures are from before hydrogen was tethered to the anions in the melt. The channel's gap, which the barrier for electrons subtracts, is unchecked, as are the density, the permittivity and the bonds.", "properties": {}}, "caveats": ["By our own rule, a cell is partly crystallised if its cations' strongest Bragg peak is over half a perfect crystal's. Glassy ones have 0.15 to 0.4 of it, and some lie between.", "The hybrid's gaps of these glasses can miss those of real films by about 2 eV either way. Silica's is 9.9 eV against a measured 8.9 (Afanas'ev and Stesmans, 2000)."], "quench_ps": 14.1, "partly_crystallised": false, "density_g_cm3": 7.185, "optical_permittivity_zz": 4.035, "gap_ev": {"r2scan": 3.462, "hse06": 4.5, "dielectric_dependent_pbe0": 5.218, "dielectric_dependent_pbe0_with_vibrations": 5.115}, "cations": {"La": {"anions_around": 6.261, "median_bond_angstrom": 2.477}, "Lu": {"anions_around": 5.867, "median_bond_angstrom": 2.235}}, "largest_force_left_ev_angstrom": 0.034, "structure_from_learned_potential": {"lattice_angstrom": [[11.558, 0.0, 0.0], [0.0, 11.558, 0.0], [0.0, 0.0, 11.558]], "sites_fractional": [["O", 0.1935, 0.0375, 0.7369], ["La", 0.6807, 0.8986, 0.1067], ["Lu", 0.4421, 0.6505, 0.915], ["O", 0.6384, 0.1052, 0.1584], ["La", 0.3077, 0.3336, 0.3213], ["La", 0.6925, 0.4727, 0.3716], ["O", 0.8232, 0.771, 0.999], ["O", 0.3354, 0.8143, 0.846], ["O", 0.8557, 0.0174, 0.034], ["O", 0.5765, 0.4801, 0.5635], ["La", 0.6981, 0.3728, 0.7983], ["O", 0.0825, 0.8848, 0.0285], ["Lu", 0.0661, 0.1731, 0.7905], ["O", 0.2956, 0.5349, 0.6903], ["Lu", 0.9121, 0.63, 0.6646], ["La", 0.2874, 0.1268, 0.5732], ["La", 0.3893, 0.5443, 0.5126], ["O", 0.5383, 0.7091, 0.7572], ["La", 0.5246, 0.3833, 0.0621], ["O", 0.4617, 0.4701, 0.3347], ["Lu", 0.0778, 0.7577, 0.1619], ["La", 0.0481, 0.0428, 0.1579], ["O", 0.3463, 0.0482, 0.0193], ["O", 0.0841, 0.8289, 0.8061], ["O", 0.8969, 0.1759, 0.2179], ["O", 0.6413, 0.8189, 0.5574], ["O", 0.4478, 0.7206, 0.4245], ["O", 0.1133, 0.1174, 0.9635], ["Lu", 0.2165, 0.9488, 0.9061], ["O", 0.3743, 0.9518, 0.4638], ["La", 0.8246, 0.7914, 0.4139], ["O", 0.6972, 0.6788, 0.2781], ["O", 0.9291, 0.3158, 0.7753], ["O", 0.3923, 0.2729, 0.9259], ["O", 0.6561, 0.252, 0.9488], ["O", 0.4008, 0.1862, 0.3948], ["O", 0.5155, 0.4828, 0.8739], ["O", 0.1804, 0.3325, 0.8096], ["Lu", 0.6965, 0.754, 0.859], ["La", 0.4302, 0.0723, 0.2141], ["La", 0.0046, 0.3412, 0.1965], ["La", 0.5548, 0.2384, 0.5509], ["O", 0.037, 0.5894, 0.0766], ["O", 0.2535, 0.6017, 0.9213], ["O", 0.4126, 0.5553, 0.0853], ["Lu", 0.7862, 0.1844, 0.0609], ["O", 0.616, 0.0547, 0.483], ["La", 0.0416, 0.9135, 0.6325], ["Lu", 0.2536, 0.2233, 0.0309], ["O", 0.7156, 0.9175, 0.3052], ["O", 0.248, 0.7832, 0.6048], ["O", 0.8928, 0.4738, 0.2956], ["O", 0.6665, 0.4733, 0.1663], ["O", 0.5832, 0.7279, 0.0148], ["O", 0.1244, 0.9012, 0.2802], ["Lu", 0.23, 0.5527, 0.0891], ["La", 0.5046, 0.6628, 0.2238], ["O", 0.53, 0.2857, 0.7412], ["O", 0.1677, 0.1951, 0.2147], ["O", 0.7558, 0.5819, 0.7625], ["La", 0.8232, 0.6001, 0.132], ["O", 0.3355, 0.3208, 0.5971], ["O", 0.8471, 0.8056, 0.7389], ["O", 0.1666, 0.385, 0.0727], ["Lu", 0.1528, 0.4115, 0.6325], ["La", 0.4268, 0.8616, 0.6726], ["Lu", 0.9319, 0.8955, 0.9041], ["O", 0.4935, 0.879, 0.2281], ["Lu", 0.3784, 0.3848, 0.7821], ["O", 0.3949, 0.2619, 0.1578], ["O", 0.8936, 0.3465, 0.0379], ["O", 0.4482, 0.0643, 0.6869], ["Lu", 0.2003, 0.6853, 0.7657], ["O", 0.0036, 0.7338, 0.5311], ["La", 0.7404, 0.9922, 0.666], ["O", 0.7309, 0.2009, 0.6682], ["Lu", 0.5486, 0.8925, 0.4129], ["O", 0.9375, 0.033, 0.7627], ["O", 0.2197, 0.6678, 0.2395], ["O", 0.9389, 0.7164, 0.2662], ["O", 0.0599, 0.5628, 0.7507], ["La", 0.0291, 0.5734, 0.404], ["La", 0.0342, 0.4429, 0.9081], ["Lu", 0.6455, 0.6382, 0.6218], ["La", 0.7634, 0.102, 0.3553], ["O", 0.0956, 0.2232, 0.6001], ["La", 0.8969, 0.2733, 0.5795], ["O", 0.6501, 0.9379, 0.8524], ["O", 0.2007, 0.4736, 0.4495], ["O", 0.9778, 0.4592, 0.5603], ["O", 0.8763, 0.992, 0.5053], ["La", 0.2561, 0.8089, 0.4013], ["O", 0.7925, 0.6131, 0.5124], ["La", 0.5102, 0.1185, 0.8702], ["O", 0.7306, 0.2881, 0.4387]]}, "structure_after_r2scan": {"lattice_angstrom": [[11.545, 0.078, 0.003], [0.078, 11.673, -0.051], [0.003, -0.051, 11.544]], "sites_fractional": [["O", 0.1923, 0.0333, 0.7342], ["La", 0.6808, 0.9007, 0.1062], ["Lu", 0.4428, 0.6509, 0.9165], ["O", 0.6398, 0.1046, 0.1559], ["La", 0.3091, 0.3309, 0.323], ["La", 0.6927, 0.4728, 0.3705], ["O", 0.8234, 0.7744, 0.0], ["O", 0.3325, 0.8095, 0.8484], ["O", 0.8585, 0.0186, 0.0356], ["O", 0.576, 0.4816, 0.5638], ["La", 0.6981, 0.3719, 0.7977], ["O", 0.084, 0.8862, 0.0267], ["Lu", 0.065, 0.1712, 0.7888], ["O", 0.2926, 0.5307, 0.6871], ["Lu", 0.9109, 0.6324, 0.6673], ["La", 0.2914, 0.1255, 0.5751], ["La", 0.3866, 0.547, 0.5104], ["O", 0.5384, 0.7097, 0.7603], ["La", 0.5238, 0.3862, 0.0635], ["O", 0.4621, 0.4657, 0.335], ["Lu", 0.0748, 0.7604, 0.1611], ["La", 0.0509, 0.0453, 0.156], ["O", 0.3491, 0.0489, 0.013], ["O", 0.0836, 0.8283, 0.8041], ["O", 0.8982, 0.178, 0.2211], ["O", 0.6372, 0.8193, 0.5602], ["O", 0.4482, 0.7211, 0.4234], ["O", 0.1151, 0.1179, 0.9608], ["Lu", 0.2167, 0.9485, 0.904], ["O", 0.3717, 0.9504, 0.4729], ["La", 0.8209, 0.7896, 0.4175], ["O", 0.6963, 0.6777, 0.2825], ["O", 0.9294, 0.3158, 0.7736], ["O", 0.3931, 0.2761, 0.9259], ["O", 0.6583, 0.2556, 0.9503], ["O", 0.4005, 0.1793, 0.3924], ["O", 0.5151, 0.4832, 0.8734], ["O", 0.18, 0.3294, 0.8082], ["Lu", 0.6968, 0.756, 0.8595], ["La", 0.4318, 0.0738, 0.2108], ["La", 0.0052, 0.3415, 0.1964], ["La", 0.5558, 0.2422, 0.5472], ["O", 0.0363, 0.5915, 0.0753], ["O", 0.255, 0.5971, 0.9194], ["O", 0.413, 0.559, 0.0863], ["Lu", 0.7883, 0.1843, 0.0625], ["O", 0.6158, 0.0557, 0.4844], ["La", 0.0396, 0.9128, 0.6321], ["Lu", 0.2545, 0.2242, 0.0288], ["O", 0.7141, 0.9177, 0.3058], ["O", 0.2521, 0.7717, 0.6022], ["O", 0.8933, 0.4769, 0.2945], ["O", 0.6687, 0.4752, 0.1645], ["O", 0.584, 0.7292, 0.0172], ["O", 0.1222, 0.9031, 0.279], ["Lu", 0.229, 0.5538, 0.0891], ["La", 0.5056, 0.6666, 0.2236], ["O", 0.5304, 0.2849, 0.7397], ["O", 0.1704, 0.1942, 0.2113], ["O", 0.7556, 0.5825, 0.7644], ["La", 0.8231, 0.603, 0.1329], ["O", 0.337, 0.3192, 0.5925], ["O", 0.8455, 0.8057, 0.74], ["O", 0.1686, 0.3865, 0.0743], ["Lu", 0.1529, 0.4081, 0.629], ["La", 0.4245, 0.8601, 0.6753], ["Lu", 0.9312, 0.8965, 0.9043], ["O", 0.4904, 0.8808, 0.2309], ["Lu", 0.3796, 0.3853, 0.7816], ["O", 0.3969, 0.2623, 0.1566], ["O", 0.8981, 0.3434, 0.0372], ["O", 0.4499, 0.0597, 0.6944], ["Lu", 0.2001, 0.6822, 0.7653], ["O", 0.0016, 0.7338, 0.533], ["La", 0.7378, 0.9948, 0.6676], ["O", 0.7321, 0.2025, 0.6655], ["Lu", 0.5472, 0.8953, 0.4153], ["O", 0.9359, 0.0332, 0.7642], ["O", 0.2159, 0.6701, 0.2399], ["O", 0.9367, 0.7198, 0.2662], ["O", 0.0583, 0.5629, 0.7509], ["La", 0.0274, 0.5744, 0.4044], ["La", 0.0359, 0.4421, 0.9064], ["Lu", 0.6439, 0.6372, 0.6229], ["La", 0.7655, 0.0986, 0.3575], ["O", 0.0957, 0.2204, 0.5969], ["La", 0.8971, 0.2753, 0.5776], ["O", 0.6526, 0.9394, 0.8581], ["O", 0.1993, 0.4708, 0.4455], ["O", 0.9785, 0.4575, 0.5591], ["O", 0.8733, 0.9882, 0.5079], ["La", 0.2563, 0.8105, 0.4005], ["O", 0.7925, 0.6123, 0.5143], ["La", 0.5128, 0.1204, 0.8737], ["O", 0.729, 0.2877, 0.4349]]}, "run_times": ["r²SCAN and HSE06 on the channel in our DFT code, 2 runs (3 to 12 atoms): 8 to 30 s each on 16 vCPUs (AMD EPYC, Intel Xeon).", "melt, quench and vibrations of the glass with PET-MAD, 6 runs (95 atoms): 1,756 to 2,484 s each on 4 vCPUs (AMD EPYC).", "r²SCAN relaxation of the glass in our DFT code, 6 runs (95 atoms): 167 to 783 s each on 16 vCPUs (AMD EPYC).", "levels of the glass in our DFT code, once with HSE06 and twice with dielectric-dependent PBE0, 6 runs (95 atoms): 409 to 747 s each on 16 vCPUs (AMD EPYC, Intel Xeon).", "melt and quench of the film with PET-MAD, 16 runs (112 atoms): 1,248 to 2,432 s each on 4 vCPUs (AMD EPYC).", "relaxation of the sheet on the film with PET-MAD and D3, 16 runs (148 atoms): 366 to 640 s each on 4 vCPUs (AMD EPYC).", "r²SCAN+rVV10 relaxation of the stack in our DFT code, 16 runs (148 atoms): 103 to 236 s each on 16 vCPUs (AMD EPYC, Intel Xeon)."]}